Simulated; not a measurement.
{"formula": "Pr4NS3Cl3", "space_group": "P6_3mc", "property": "elastic stiffness", "method": {"name": "r²SCAN, from the stresses under strains of about 1% with the atoms relaxed, at 0 K", "program": "our DFT code", "known_error": "In our tests of r²SCAN on semiconductors and insulators without moments, the bulk modulus was typically 6% from the measured one (167 crystals), and the shear modulus 4%, mostly too high (57)."}, "notes": ["The constants are the independent ones, in Voigt's notation, with x along a and y in the plane of a and b.", "The first three moduli are a polycrystal's, as Hill's means of Reuss's and Voigt's bounds, and they give the sound speeds and the Debye temperature. The hydrostatic bulk modulus is a single crystal's, in the limit of zero pressure. The minimum conductivity is Cahill's estimate of what vibrations alone would carry in the same solid fully disordered, at high temperature, and isn't the crystal's.", "An elastically stable crystal can still have unstable vibrations.", "With 4f held in the core, any softening from those electrons' order or their response to a strain is left out. In our tests on 19 such crystals of trivalent lanthanides, eight of them elements, the bulk modulus was typically 4% from the measured one.", "The remaining notes are on the crystal's structure and ground state.", "Pr is calculated as trivalent, with its 4f electrons held in the core, so their moment and levels are left out. Its PAW file is pslibrary's, regenerated with an added f projector that was set by agreement with VASP.", "The gap in r²SCAN is usually too narrow, but the 4f levels that are left out, above all Pr's and Tb's, can really lie inside a wide gap, and make the real one narrower still."], "values": {"bulk_modulus_GPa": 61.6, "shear_modulus_GPa": 22.1, "young_modulus_GPa": 59.1, "poisson_ratio": 0.34, "elastically_stable": true, "elastic_constants_GPa": {"C11": 92.3, "C12": 51.6, "C13": 36.7, "C33": 121, "C44": 17.5}, "density_g_per_cm3": 4.87, "hydrostatic_bulk_modulus_GPa": 61.5, "bulk_modulus_bounds_GPa": [61.5, 61.7], "shear_modulus_bounds_GPa": [21.1, 23.1], "universal_anisotropy_index": 0.48, "bulk_over_shear_modulus": 2.79, "young_moduli_along_x_y_z_GPa": [61.0, 61.0, 102], "linear_compressibilities_along_x_y_z_per_TPa": [5.72, 5.72, 4.81], "longitudinal_sound_speed_km_per_s": 4.32, "transverse_sound_speed_km_per_s": 2.13, "mean_sound_speed_km_per_s": 2.39, "debye_temperature_K": 246, "minimum_lattice_thermal_conductivity_W_per_m_K": 0.57}, "structure": {"cell": {"a": 9.407, "c": 6.938}, "sites": [["Pr", "2b", "1/3", "2/3", 0], ["Pr", "6c", 0.2014, 0.7986, 0.4639], ["N", "2b", "1/3", "2/3", 0.3438], ["S", "6c", 0.4682, 0.5318, 0.743], ["Cl", "6c", 0.1312, 0.8688, 0.0729]], "relaxed_in": "r²SCAN", "starting_structure": "a measured one from the Crystallography Open Database"}, "ground_state": {"method": "r²SCAN", "program": "our DFT code", "energy_above_hull_meV_per_atom": 0, "magnetic_order_without_4f_moments": "none"}, "run_times": {"this_property": ["Our DFT code, r²SCAN relaxation in a fixed cell for the elastic constants, 5 runs (22 atoms, 45 k-points): from 20 s (3 steps) to 56 s (5 steps) on 16 vCPUs (AMD EPYC), summing to 3.0 min."]}}